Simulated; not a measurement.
{"formula": "C19H18N2O", "space_group": "Cc", "property": "electric field gradients and quadrupole couplings", "method": {"name": "r²SCAN+rVV10", "program": "dft", "known_error": "In our tests on 74 crystals, 83 quadrupole couplings of various elements lay typically 10% from the measured ones, and within 25% four times in five, though small ones can be far off."}, "notes": ["The gradients are for atoms at rest. Vzz is the tensor's principal value of largest size. A coupling is the size of eQVzz/h, for the isotope's tabulated quadrupole moment Q (Stone, IAEA, INDC(NDS)-0833, 2021). A site's number counts its element's sites in the structure's order.", "Our tests had no ²H, and no ¹⁴N in a molecule. Where water or a CH₃, NH₃ or NH₄ group turns, a measured coupling is an average, and can be far smaller."], "caution": "Some of these results are doubtful; see the notes after them.", "structure": {"cell": {"a": 27.58, "b": 6.768, "c": 7.811, "beta": 102.57}, "sites": [["C", "4a", 0, 0.0332, 0], ["C", "4a", 0.008, 0.3037, 0.6204], ["C", "4a", 0.0292, 0.1397, 0.5493], ["C", "4a", 0.0392, 0.4662, 0.6778], ["C", "4a", 0.0788, 0.1467, 0.5306], ["C", "4a", 0.088, 0.4683, 0.6608], ["C", "4a", 0.1082, 0.3092, 0.5852], ["C", "4a", 0.1859, 0.157, 0.2249], ["C", "4a", 0.1863, 0.2569, 0.0697], ["C", "4a", 0.2277, 0.1522, 0.3614], ["C", "4a", 0.2299, 0.3513, 0.0521], ["C", "4a", 0.2716, 0.2468, 0.3444], ["C", "4a", 0.272, 0.3464, 0.1868], ["C", "4a", 0.3117, 0.1606, 0.6455], ["C", "4a", 0.3627, 0.1327, 0.7635], ["C", "4a", 0.4284, 0.3878, 0.0902], ["C", "4a", 0.4335, 0.0427, 0.1919], ["C", "4a", 0.4524, 0.4527, 0.5194], ["C", "4a", 0.4565, 0.2078, 0.1355], ["H", "4a", 0.0172, 0.1561, 0.9464], ["H", "4a", 0.026, 0.4083, 0.2409], ["H", "4a", 0.0934, 0.0198, 0.4729], ["H", "4a", 0.1111, 0.4055, 0.2086], ["H", "4a", 0.1465, 0.3144, 0.5715], ["H", "4a", 0.1526, 0.0812, 0.242], ["H", "4a", 0.1536, 0.2618, -0.0364], ["H", "4a", 0.2254, 0.0752, 0.4807], ["H", "4a", 0.2311, 0.4287, -0.0685], ["H", "4a", 0.2895, 0.255, 0.7139], ["H", "4a", 0.2932, 0.0171, 0.6279], ["H", "4a", 0.3061, 0.4168, 0.1705], ["H", "4a", 0.3373, 0.3587, 0.4828], ["H", "4a", 0.3578, 0.1123, 0.897], ["H", "4a", 0.3696, 0.1739, 0.1908], ["H", "4a", 0.3861, 0.2623, 0.7606], ["H", "4a", 0.4303, 0.6784, 0.9786], ["H", "4a", 0.4534, 0.0964, 0.718], ["O", "4a", 0.3839, 0.4073, 0.1081], ["N", "4a", 0.3146, 0.2386, 0.4753], ["N", "4a", 0.3876, 0.0401, 0.2138]], "relaxed_in": "r²SCAN+rVV10", "starting_structure": "a measured one from the Crystallography Open Database"}, "values": {"sites": {"C1": {"Vzz_1e21_V_per_m2": 3.74, "asymmetry": 0.25}, "C2": {"Vzz_1e21_V_per_m2": 2.83, "asymmetry": 0.28}, "C3": {"Vzz_1e21_V_per_m2": 2.36, "asymmetry": 0.14}, "C4": {"Vzz_1e21_V_per_m2": 2.48, "asymmetry": 0.26}, "C5": {"Vzz_1e21_V_per_m2": 2.88, "asymmetry": 0.34}, "C6": {"Vzz_1e21_V_per_m2": 3.31, "asymmetry": 0.05}, "C7": {"Vzz_1e21_V_per_m2": 2.79, "asymmetry": 0.12}, "C8": {"Vzz_1e21_V_per_m2": 3.06, "asymmetry": 0.19}, "C9": {"Vzz_1e21_V_per_m2": 2.16, "asymmetry": 0.23}, "C10": {"Vzz_1e21_V_per_m2": 2.02, "asymmetry": 0.26}, "C11": {"Vzz_1e21_V_per_m2": 3.2, "asymmetry": 0.08}, "C12": {"Vzz_1e21_V_per_m2": -2.82, "asymmetry": 0.73}, "C13": {"Vzz_1e21_V_per_m2": 1.94, "asymmetry": 0.31}, "C14": {"Vzz_1e21_V_per_m2": 2.37, "asymmetry": 0.44}, "C15": {"Vzz_1e21_V_per_m2": 3.42, "asymmetry": 0.25}, "C16": {"Vzz_1e21_V_per_m2": 3.56, "asymmetry": 0.52}, "C17": {"Vzz_1e21_V_per_m2": 3.69, "asymmetry": 0.67}, "C18": {"Vzz_1e21_V_per_m2": 2.28, "asymmetry": 0.49}, "C19": {"Vzz_1e21_V_per_m2": -0.47, "asymmetry": 0.9}, "H1": {"Vzz_1e21_V_per_m2": 2.8, "asymmetry": 0.05, "isotope": "2H", "quadrupole_coupling_size_MHz": 0.194, "highest_NQR_line_MHz": 0.148}, "H2": {"Vzz_1e21_V_per_m2": 2.88, "asymmetry": 0.09, "isotope": "2H", "quadrupole_coupling_size_MHz": 0.199, "highest_NQR_line_MHz": 0.154}, "H3": {"Vzz_1e21_V_per_m2": 2.85, "asymmetry": 0.06, "isotope": "2H", "quadrupole_coupling_size_MHz": 0.197, "highest_NQR_line_MHz": 0.151}, "H4": {"Vzz_1e21_V_per_m2": 2.88, "asymmetry": 0.05, "isotope": "2H", "quadrupole_coupling_size_MHz": 0.199, "highest_NQR_line_MHz": 0.152}, "H5": {"Vzz_1e21_V_per_m2": 2.86, "asymmetry": 0.06, "isotope": "2H", "quadrupole_coupling_size_MHz": 0.197, "highest_NQR_line_MHz": 0.151}, "H6": {"Vzz_1e21_V_per_m2": 2.87, "asymmetry": 0.06, "isotope": "2H", "quadrupole_coupling_size_MHz": 0.198, "highest_NQR_line_MHz": 0.152}, "H7": {"Vzz_1e21_V_per_m2": 2.89, "asymmetry": 0.08, "isotope": "2H", "quadrupole_coupling_size_MHz": 0.2, "highest_NQR_line_MHz": 0.154}, "H8": {"Vzz_1e21_V_per_m2": 2.9, "asymmetry": 0.1, "isotope": "2H", "quadrupole_coupling_size_MHz": 0.2, "highest_NQR_line_MHz": 0.155}, "H9": {"Vzz_1e21_V_per_m2": 2.85, "asymmetry": 0.06, "isotope": "2H", "quadrupole_coupling_size_MHz": 0.197, "highest_NQR_line_MHz": 0.151}, "H10": {"Vzz_1e21_V_per_m2": 2.58, "asymmetry": 0.06, "isotope": "2H", "quadrupole_coupling_size_MHz": 0.178, "highest_NQR_line_MHz": 0.136}, "H11": {"Vzz_1e21_V_per_m2": 2.64, "asymmetry": 0.05, "isotope": "2H", "quadrupole_coupling_size_MHz": 0.182, "highest_NQR_line_MHz": 0.139}, "H12": {"Vzz_1e21_V_per_m2": 2.82, "asymmetry": 0.08, "isotope": "2H", "quadrupole_coupling_size_MHz": 0.195, "highest_NQR_line_MHz": 0.15}, "H13": {"Vzz_1e21_V_per_m2": 3.28, "asymmetry": 0.19, "isotope": "2H", "quadrupole_coupling_size_MHz": 0.227, "highest_NQR_line_MHz": 0.181}, "H14": {"Vzz_1e21_V_per_m2": 2.73, "asymmetry": 0.06, "isotope": "2H", "quadrupole_coupling_size_MHz": 0.189, "highest_NQR_line_MHz": 0.144}, "H15": {"Vzz_1e21_V_per_m2": 2.83, "asymmetry": 0.13, "isotope": "2H", "quadrupole_coupling_size_MHz": 0.195, "highest_NQR_line_MHz": 0.153}, "H16": {"Vzz_1e21_V_per_m2": 2.63, "asymmetry": 0.07, "isotope": "2H", "quadrupole_coupling_size_MHz": 0.182, "highest_NQR_line_MHz": 0.14}, "H17": {"Vzz_1e21_V_per_m2": 2.89, "asymmetry": 0.06, "isotope": "2H", "quadrupole_coupling_size_MHz": 0.2, "highest_NQR_line_MHz": 0.153}, "H18": {"Vzz_1e21_V_per_m2": 2.73, "asymmetry": 0.08, "isotope": "2H", "quadrupole_coupling_size_MHz": 0.189, "highest_NQR_line_MHz": 0.145}, "O": {"Vzz_1e21_V_per_m2": -14.1, "asymmetry": 0.5, "isotope": "17O", "quadrupole_coupling_size_MHz": 8.76, "highest_NQR_line_MHz": 2.52}, "N1": {"Vzz_1e21_V_per_m2": -9.7, "asymmetry": 0.2, "Vzz_axis": "at 76° to the line to its nearest atom, an H", "isotope": "14N", "quadrupole_coupling_size_MHz": 4.8, "highest_NQR_line_MHz": 3.83}, "N2": {"Vzz_1e21_V_per_m2": -3.86, "asymmetry": 0.8, "Vzz_axis": "at 89° to the line to its nearest atom, an H", "isotope": "14N", "quadrupole_coupling_size_MHz": 1.91, "highest_NQR_line_MHz": 1.81}}}, "ground_state": {"method": "r²SCAN+rVV10", "program": "dft", "energy_above_hull_meV_per_atom": 162, "magnetic_order": "none"}, "notes_on_the_results": {"notes": ["By Löwdin's projections, N1's p orbital along the axis of Vzz holds 1.70 electrons, and the two across it 1.21 each on average; N2's p orbital along the axis of Vzz holds 1.47 electrons, and the two across it 1.25 each on average. These counts move charge from anions to cations, so they compare only between sites with like neighbours, and to about 0.03 electron. In our tests such counts followed large changes of a gradient, but not always those of about 10%.", "Where the asymmetry is near 1, Vzz's sign and axis say little.", "The remaining notes are on the crystal's structure and ground state.", "The crystal's relaxation moved far from the starting structure.", "Its volume ends 9% smaller and its cell's c ends 9% shorter than in the measured structure from which it began. The calculation leaves out thermal and zero-point expansion.", "In our tests on crystals of molecules, so narrow a gap in r²SCAN+rVV10 was typically 25 to 40% narrower than HSE06's, which may itself be too narrow."]}, "run_times": {"this_property": ["r²SCAN+rVV10 single point with electric field gradients (80 atoms, 64 k-points): 24 s on 16 vCPUs (AMD EPYC).", "r²SCAN+rVV10 single point (80 atoms, 64 k-points): 89 s on 16 vCPUs (Intel Xeon).", "Together these used 30 vCPU-minutes."]}}